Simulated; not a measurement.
{"formula": "PdPtCuSb", "space_group": "F-43m", "property": "orbital make-up of the electronic states", "method": {"name": "r²SCAN, with Löwdin's projections of the states", "program": "our DFT code", "known_error": "In our tests on 61 crystals, our DFT code and VASP agreed within 0.05 eV on a centre and 1 point on a share nine times in ten, but another choice of orbitals often changes a share by 10 to 60% of itself, and typically moves a centre by 0.1 eV, or by 0.3 for an early metal's d and 0.7 for a metal's p."}, "notes": ["Our DFT code projects the states on free atoms' orbitals, made orthogonal by Löwdin's method, and our own script averages over energy, so counts and shares are approximate.", "A shell's centre is the mean energy of the middle 80% of its filled states, over all its element's atoms, and its marks are the means around their 10% and 90% points. Its count includes its share of the bonds, so a formally empty shell has one too.", "Energies are from the Fermi level, and states are counted down to −12 eV, or −17 for Sb 5s and Sb 5p. A shell may have gaps between its marks, so its centre is a mean and needn't be a level. Weight in a distant band can pull a mark far out, and the centre too.", "Densities of states are of both spins, and are converged to about 5%, except beside narrow peaks and in dips. Those at the Fermi level are averaged over about 0.1 eV, so beside a steep edge they take in its tail.", "The rest of the states lies in shells that aren't named, such as most elements' outer s, or in no orbital, as between the atoms. Most metals' empty p shells aren't projected on, so their neighbours' counts and shares take in part of that weight.", "These states are calculated without spin–orbit coupling, which would split Pt 5d and Sb 5p."], "values": {"filled_shells": {"Pd 4d": {"electrons_per_atom": 9.4, "centre_eV": -3.27, "lower_mark_eV": -5.4, "upper_mark_eV": -1.4}, "Pt 5d": {"electrons_per_atom": 9.2, "centre_eV": -3.57, "lower_mark_eV": -5.7, "upper_mark_eV": -1.3}, "Cu 3d": {"electrons_per_atom": 9.8, "centre_eV": -2.51, "lower_mark_eV": -4.1, "upper_mark_eV": -1.6}, "Sb 5s": {"electrons_per_atom": 1.6, "centre_eV": -10.26, "lower_mark_eV": -11.9, "upper_mark_eV": -1.8}, "Sb 5p": {"electrons_per_atom": 3.3, "centre_eV": -4.95, "lower_mark_eV": -7.2, "upper_mark_eV": -0.8}}, "states_at_the_fermi_level_per_eV_per_atom": 0.4, "mean_states_per_eV_per_atom_in_ranges_from_the_fermi_level": {"−1.5 to 0 eV": 0.54, "−0.3 to 0 eV": 0.53, "0 to 0.3 eV": 0.33, "0 to 1.5 eV": 0.27}, "shares_at_the_fermi_level_percent": {"Sb 5p": 26, "Pt 5d": 23, "Pd 4d": 18, "Cu 3d": 8, "Sb 5s": 8, "the rest": 18}, "states_at_the_fermi_level_per_eV_per_atom_of_its_element": {"Pd 4d": 0.28, "Pt 5d": 0.37, "Cu 3d": 0.13, "Sb 5s": 0.13, "Sb 5p": 0.42}}, "structure": {"cell": {"a": 6.334}, "sites": [["Pd", "4a", 0, 0, 0], ["Pt", "4b", 0.5, 0.5, 0.5], ["Cu", "4c", 0.25, 0.25, 0.25], ["Sb", "4d", 0.75, 0.75, 0.75]], "relaxed_in": "r²SCAN", "starting_structure": "a calculated one from the Alexandria database"}, "ground_state": {"method": "r²SCAN", "program": "our DFT code", "energy_above_hull_meV_per_atom": 117, "magnetic_order": "none"}, "notes_on_the_results": {"notes": ["Within 1.5 eV of the Fermi level the density of states, per eV and atom and averaged over about 0.1 eV, is highest (1.19) at the lower end of that range. Within 1.5 eV of the Fermi level it is lowest (0.14) at the upper end of that range."]}, "run_times": {"this_property": ["Our DFT code, r²SCAN single point with density of states (4 atoms, 10×10×10 k-mesh, 18×18×18 k-mesh for the density of states): 24 s on 4 vCPUs (AMD EPYC)."]}}